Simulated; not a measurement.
{"formula": "Y5Al2Sb2", "space_group": "Cmce", "property": "Mössbauer parameters", "of": {"nucleus": "121Sb"}, "method": {"name": "r²SCAN+rVV10", "program": "dft", "known_error": "In our tests its isomer shifts missed 16 measured ones by 0.5 mm/s on average, and its quadrupole couplings missed 83 measured ones of various elements, three of them Sb's, by 10% in the median."}, "notes": ["The parameters are for atoms at rest. Velocities are for the γ ray of 37.13 keV. The coupling is eQVzz, for the ground level's tabulated quadrupole moment Q of −543 mb (Stone, IAEA, INDC(NDS)-0833, 2021).", "The hyperfine field rests on the calculated magnetic order, leaves out its orbital and dipolar parts, and isn't given as a value. At Sb in Pd₂MnSb it was 15% too large (Phys. Rev. C 13, OSTI 7362589).", "The isomer shift is against InSb, from the density at the nucleus by a straight line that is fitted to the measured shifts of 16 sites. In our tests that line put InSb itself at +0.47 mm/s, and not at zero. How well it ranks similar crystals hasn't been tested.", "Spin–orbit coupling is left out, which can move the gradients at and beside Sb. In our tests it moved some heavy elements' by next to nothing, and Bi's in Bi₂Se₃ by over half.", "The gradients are those of the magnetic state, whose order, uneven filling of the orbitals or slight distortion can give a site a gradient or an asymmetry that the structure's symmetry forbids."], "caution": "The crystal's structure or ground state is in some doubt; see the notes after the results.", "structure": {"cell": {"a": 15.434, "b": 7.979, "c": 7.976}, "sites": [["Y", "4a", 0, 0, 0], ["Y", "16g", 0.1331, 0.1707, 0.3314], ["Al", "8f", 0, 0.121, 0.6204], ["Sb", "8d", 0.2045, 0, 0]], "relaxed_in": "r²SCAN+rVV10", "starting_structure": "a calculated one from the Alexandria database"}, "values": {"sites": {"Sb": {"isomer_shift_mm_per_s": 1.5, "quadrupole_coupling_mm_per_s": -0.72, "Vzz_1e21_V_per_m2": 1.65, "asymmetry": 0.29, "Vzz_axis": "at 48° to its shortest bond (to Y)", "contact_hyperfine_field_T": null}}}, "ground_state": {"method": "r²SCAN+rVV10", "program": "dft", "energy_above_hull_meV_per_atom": 0, "magnetic_order": "ferromagnetic", "kind_of_order_is_decided_in_this_method": false}, "notes_on_the_results": {"notes": ["At Sb the calculation gives a contact hyperfine field of −2.1 T, counted as positive along the crystal's net spin moment.", "By Löwdin's projections, Sb's valence shell holds 1.52 s and 3.97 p electrons, of which the p orbital along the axis of Vzz holds 1.32 electrons, and the two across it 1.32 each on average. These counts move charge from anions to cations, so they compare only between sites with like neighbours, and to about 0.03 electron. In our tests an imbalance of under 0.2 electron followed the gradient poorly. In a few test crystals an s electron was worth about −19 mm/s of shift, and a p electron +1.", "The remaining notes are on the crystal's structure and ground state.", "The magnetic order is undecided, since the lowest states are too close to rank with confidence. DFT often gives a metal weak moments that the real one lacks, so this one's may not be real."]}, "run_times": {"this_property": ["r²SCAN+rVV10 single point with electric field gradients, 2 runs (18 atoms, spin-polarised): 52 s (200 k-points) and 94 s (448 k-points) on 16 vCPUs (AMD EPYC).", "r²SCAN+rVV10 single point (18 atoms, 200 k-points, spin-polarised): 75 s on 16 vCPUs (AMD EPYC).", "Together these used 59 vCPU-minutes."]}}